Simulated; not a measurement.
{"step": "MoF6* → MoF5* + F*", "covered_by": "Al*, 16 in the cell, or 14.3 a nm²", "face": "Mo(110)", "about": "Part of a network of reactions for the thermal atomic layer deposition of Mo on itself. The slab was cut from the crystal at rev-vdW-DF2's lattice (a = 3.149 Å), and is 6.7 Å thick, with its lowest 50% of atoms held. In rev-vdW-DF2's tests of this slab with Cl, CO and an adatom, a finer k-mesh than the energies' moved an energy of adsorption by up to 0.03 eV (1.5%), a wider cell (where the site was the same) by 0.02 eV (0.8%), and more held layers by 0.02 eV (0.9%), where the percentages are of those energies' mean size. ", "method": "Plane-wave PAW DFT in our DFT code. rev-vdW-DF2 made the structures and vibrations, from starts that learned potentials proposed, and r²SCAN+rVV10, optB88-vdW and RPBE are single points on those structures. optB88-vdW is close kin to rev-vdW-DF2, so their agreement shows little. RPBE has no dispersion, so it binds large fragments too weakly, to the slab and to each other. A star marks what is adsorbed. Energies are electronic, with no zero-point energy unless they say so. PET-MAD ran with D3 dispersion. The slab is Mo64, with its lowest 32 atoms held, in a cell of 1.12 nm² by 25 Å, with a dipole correction. Its k-mesh is 2×2 shifted for structures and 3×3 for energies, which are extrapolated from a Gaussian smearing of 0.2 eV. Each energy had a search for lower electronic states. rev-vdW-DF2's also tested for a magnet, and the other methods have spin only where it found one. In a bond or a structure the slab's atoms are marked (s) and the layer's (l), and z is from the slab's highest atom under the layer alone. Atoms count as bonded within 1.22 times the sum of their covalent radii plus 0.1 Å, and hollows of different stacking aren't told apart. Wavenumbers are with the slab held still, so by the reduced mass the stretch of a bond to one of its atoms is too low, by up to about half where that atom is much the lighter. The layer is held still too, so the stretch of a heavy atom's bond to one of its light atoms can be several times too low. The layer serves as the surface. Its atoms stay near their places in the lowest arrangement found in which all touch the slab, and none of the slab's moves by over about 1.8 Å. Each energy is taken against that layer alone. Whatever the equation names is added to the whole layer. Whether such a layer would form, or last at a process's temperature, isn't tested here. Each reactant and product is at its lowest found, in a cell of its own with the whole layer. But MoF6* was sought by landing the free molecule, so a lower form may lie behind a barrier. A path may pass through such a form, and the values still count from the given one.", "the_layer_alone_in_rev-vdW-DF2": {"copies_by_their_bonds": {"Al to 3 Mo": 16}, "contacts_of_bonding_length_between_copies": {"Al–Al": 48}}, "search": "The learned potential PET-MAD began 18 scans and 40 guesses with the bonds half made, and refined the lowest. DFT tried 2 of its lowest paths, and a lower one may exist. Moves between sites are taken to be faster than the step.", "known_errors": ["Against 15 barriers of small molecules on Ru, Rh, Ir and NiAl, derived from measurements (three are those of functionals that match molecular beams, one of them RPBE), the mean absolute error was 0.41 eV (46% of the mean size) in rev-vdW-DF2, 0.50 (55%) in r²SCAN+rVV10, 0.35 (39%) in optB88-vdW and 0.16 (18%) in RPBE. On average rev-vdW-DF2 put the 7 from the gas 0.56 eV (77%) too low, the 5 splittings on the surface 0.29 eV (31%) too low and the 3 recombinations 0.28 eV (22%) too high. In rev-vdW-DF2, 29 differences between them of over 0.2 eV (0.87 on average) were 58% off, and 86% had the right sign. So rev-vdW-DF2 missed our pass mark (0.2 eV and 25%, with differences under 50% off and 85% right in sign). RPBE met it. Trends between faces are barely tested. No measured case had a halogen, a precursor or a large ligand, or was on Mo or a silicide.", "In all 26 whole reactions that were checked against tabulated enthalpies (of metal halides, carbonyls and RuO₄), all four methods put the way from the gaseous precursor to the film too far uphill, by a mean 1.6 to 1.9 eV a molecule (47% to 57% of the mean size). Their spread doesn't show this error, and how it's shared among the steps is unknown.", "That check is of clean faces. Among spectators only two values were checked, water's binding among O on Ru and CO's barrier to burning among O on Rh (with 0.44 of a layer, against the measured 0.5), and the mean absolute error was 0.18 eV (20% of the mean size) in rev-vdW-DF2, 0.33 (37%) in r²SCAN+rVV10, 0.18 (21%) in optB88-vdW and 0.27 (30%) in RPBE. These are too few for a pass.", "A lower arrangement may exist. A fragment that is no step's reactant has seldom had such a start.", "Of 161 random states and tops on covered faces, a search twice as long from another seed found one lower by over 0.1 eV for 29 (18%), by 1.12 eV at most, and only a higher one for 25. It found one for 1 of the 2 that had none.", "In 14 random cases with no spin in the narrower cells, VASP's r²SCAN+rVV10 gave the saddles' heights over their two ends within 0.008 eV of this program's on average (1.0% of their mean size), and 0.04 eV at worst."], "outcome": "The top is a saddle that was converged on DFT's forces, with a negative curvature along its mode. DFT relaxations from its two sides gave the structures before and after it. Those could stop at 0.05 eV/Å, so either may be a shelf and no true minimum. The saddle's mode hardly changes the reacting Mo–F distance, so it's mainly another motion, such as a turn, a slide or an approach to the slab.", "top_above_the_reactants_eV": {"covered": {"rev-vdW-DF2": 0.18, "r²SCAN+rVV10": 0.56, "optB88-vdW": 0.24, "RPBE": 0.24, "range": "0.38 eV, 125% of their mean size (0.38 eV without RPBE)"}, "clean": {"r²SCAN+rVV10": 0.56, "optB88-vdW": 0.61, "RPBE": 0.3}}, "top_above_the_free_molecule_eV": {"covered": {"rev-vdW-DF2": -3.29, "r²SCAN+rVV10": -4.13, "optB88-vdW": -3.54, "RPBE": -2.27, "range": "1.86 eV, 56% of their mean size (0.84 eV without RPBE)", "signs": "agree"}, "clean": {"r²SCAN+rVV10": -2.82, "optB88-vdW": -2.2, "RPBE": -1.16}}, "rise_of_the_top_from_the_clean_face_eV": {"r²SCAN+rVV10": -1.31, "RPBE": -1.11, "signs": "agree"}, "rates": {"about": "By transition-state theory, at kT/h over the highest in free energy of the top and the two sides, with no tunnelling, diffusion or count of equivalent paths. Where two fragments meet, a constant is per site, and is to be multiplied by both coverages. The adsorbate's atoms vibrate harmonically on a rigid slab, with imaginary modes and those under 50 cm⁻¹ raised to that, which understates the entropy of what is loosely bound. They leave out the layer's own vibrations and the entropy of its arrangements. The products apart have no energy here, so no rise to them is counted.", "°C": [200, 300, 400], "forward": {"rev-vdW-DF2_zero_point_change_to_the_top_eV": 0.02, "rev-vdW-DF2_prefactor_over_the_top_at_300_°C_per_s": "6.8e+11", "log10_rate_constant_per_s": {"rev-vdW-DF2": [9.8, 10.1, 10.4], "r²SCAN+rVV10": [5.7, 6.8, 7.5], "optB88-vdW": [9.1, 9.5, 9.9], "RPBE": [9.1, 9.6, 9.9], "range": [4.1, 3.3, 2.9], "range_without_RPBE": [4.1, 3.3, 2.9]}}, "from_the_gas": {"about": "Of an ideal gas that is trapped at every collision, and then either leaves or takes this step, on 15 sites a nm².", "collisions_per_site_and_s_at_10_Pa": [5600.0, 5100.0, 4700.0], "log10_chance_per_collision": {"rev-vdW-DF2": [0.0, 0.0, 0.0], "r²SCAN+rVV10": [0.0, 0.0, 0.0], "optB88-vdW": [0.0, 0.0, 0.0], "RPBE": [0.0, 0.0, 0.0], "range": [0.0, 0.0, 0.0], "range_without_RPBE": [0.0, 0.0, 0.0]}}}, "in_rev-vdW-DF2": {"apart": {"MoF6*": "F to 1 Al (×4)", "MoF5*": "Mo to 4 Al; F to 1 Al (×5)"}, "along_the_path": {"before": {"eV_against_the_top_on_the_structures_mesh": 0.0, "parting_Mo1–F7_Å": 2.17, "bonded": "Mo to 1 Al; F to 1 Al (×3)"}, "top": {"eV_against_the_top_on_the_structures_mesh": 0.0, "parting_Mo1–F7_Å": 2.18, "bonded": "Mo to 1 Al; F to 1 Al (×3)"}, "after": {"eV_against_the_top_on_the_structures_mesh": -0.6, "parting_Mo1–F7_Å": 3.77, "bonded": "Mo to 1 Al; F to 1 Al (×2); F to 2 Al"}}, "at_the_top": {"bonds_to_the_slab_Å": {"Mo1–Al(l)": [2.94], "F2–Al(l)": [1.75], "F5–Al(l)": [1.75], "F7–Al(l)": [1.79]}, "own_bonds_Å": {"Mo1–F2": 2.26, "Mo1–F3": 1.86, "Mo1–F4": 1.86, "Mo1–F5": 2.28, "Mo1–F6": 1.88, "Mo1–F7": 2.18}, "bader_charge_e": -2.2, "bader_charges_e": {"Mo1": 2.13, "F2": -0.88, "F3": -0.55, "F4": -0.56, "F5": -0.89, "F6": -0.59, "F7": -0.86}, "work_function_eV": {"the_layer_alone": 4.59, "with_it": 5.75}, "moment_of_the_cell_μB": 1.38, "wavenumbers_cm-1": "25i 46 50 98 102 117 123 168 182 206 209 235 245 256 296 408 504 511 609 618 656"}}, "notes": ["MoF6* is taken as it lands from the gas, with no full bond from its Mo to the slab. A form with one may be much lower, and may be the one in which it lands on another face.", "On the clean face, the saddle's mode hardly changes the reacting Mo–F distance, so it's mainly another motion, such as a turn, a slide or an approach to the slab.", "The two faces' tops are bound in unlike ways, so their difference includes a change of path."], "doubts": ["Some of these results are doubtful; see the notes after them."], "notes_on_the_results": {"doubts": ["In rev-vdW-DF2 1 of 5 starts of MoF6* didn't stay as they were. The lowest of those became MoF5* + F*, 0.17 eV below the given state, which may be short-lived.", "In rev-vdW-DF2 2 of 5 starts of MoF5* didn't stay as they were. The lowest of those became MoF4* + F*, 0.56 eV below the given state, which may be short-lived.", "On PET-MAD 99 of 112 starts of MoF5* broke up, so it may split as it lands. Its state is only the lowest that stayed whole.", "In rev-vdW-DF2 4 of 5 starts of MoF5* on the clean face didn't stay as they were. The lowest of those became MoF4* + F*, 0.76 eV below the given state, which may be short-lived.", "On PET-MAD 55 of 64 starts of MoF5* on the clean face broke up, so it may split as it lands. Its state is only the lowest that stayed whole."]}, "run_times": ["a search for a fragment's layers with the learned potential PET-MAD (82 atoms): 610 s on 16 vCPUs (AMD EPYC).", "anneals by molecular dynamics, and relaxations with a learned potential, and not DFT (80 atoms): 119 s on one shared H100.", "relaxations with a learned potential, and not DFT (80 atoms): 1 s on one shared H100.", "rev-vdW-DF2 relaxation of a slab in our DFT code, 3 runs (80 atoms): 33 to 55 s each on 16 vCPUs (AMD EPYC).", "rev-vdW-DF2 single point on a slab in our DFT code, with a search for lower electronic states, 4 runs (80 to 87 atoms): 21 to 330 s each on 16 vCPUs (AMD EPYC).", "a search for a fragment's poses with the learned potential PET-MAD (87 atoms): 955 s on 16 vCPUs (AMD EPYC).", "a search for a step's saddles with the learned potential PET-MAD (87 atoms): 2,404 s on 16 vCPUs (Intel Xeon).", "rev-vdW-DF2 search for a saddle and its ends in our DFT code, with the learned potential PET-MAD choosing the steps (87 atoms): 4,817 s on 16 vCPUs (AMD EPYC).", "r²SCAN+rVV10 single point on a slab in our DFT code, with a search for lower electronic states, 2 runs (80 to 87 atoms): 193 to 672 s each on 16 vCPUs (AMD EPYC, Intel Xeon).", "optB88-vdW single point on a slab in our DFT code, with a search for lower electronic states, 2 runs (80 to 87 atoms): 53 to 1,070 s each on 16 vCPUs (AMD EPYC, Intel Xeon).", "RPBE single point on a slab in our DFT code, with a search for lower electronic states, 2 runs (80 to 87 atoms): 50 to 455 s each on 16 vCPUs (AMD EPYC, Intel Xeon).", "rev-vdW-DF2 force constants of an adsorbate by finite differences in our DFT code, 2 runs (87 atoms): 1,034 to 1,275 s each on 16 vCPUs (Intel Xeon)."]}